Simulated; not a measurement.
{"formula": "Mg4AgZn", "space_group": "I422", "property": "plasma frequency and Fermi velocity", "method": {"name": "r²SCAN", "program": "The DFT code and BoltzTraP2 26.3.1", "known_error": "In our tests on 28 metals, its plasma frequencies missed the measured ones by 13% in the median and were mostly too high, most of all in the magnets Fe and FeSn, at 1.7 and 2.6 times the measured."}, "notes": ["BoltzTraP2 interpolated the bands from 196 irreducible k-points. The sums over the Fermi surface are at 300 K, without spin–orbit coupling. The plasma frequency is Drude's, unscreened. All electrons are taken to have one mean free path λ, which isn't calculated. Correlations that make electrons heavier are left out."], "structure": {"cell": {"a": 6.698, "c": 5.32}, "sites": [["Mg", "8j", 0.1623, 0.6623, 0.25], ["Ag", "2a", 0, 0, 0], ["Zn", "2b", 0, 0, 0.5]], "relaxed_in": "r²SCAN", "starting_structure": "a calculated one from the Alexandria database"}, "values": {"plasma_frequency_eV": 6.52, "rms_fermi_velocity_1e5_m_per_s": 10.5, "resistivity_times_mean_free_path_1e-16_ohm_m2": 12.8, "lowest_plasma_frequency_eV": 6.1, "highest_plasma_frequency_eV": 6.72, "resistivity_times_mean_free_path_along_best_axis_1e-16_ohm_m2": 12.2, "resistivity_times_mean_free_path_along_worst_axis_1e-16_ohm_m2": 14.3}, "ground_state": {"method": "r²SCAN", "program": "dft", "energy_above_hull_meV_per_atom": 22, "magnetic_order": "none"}, "notes_on_the_results": {"notes": ["The plasma frequency is 6.72 eV in the ab plane and 6.10 along c, with a root mean square of 6.52. On their own k-mesh, these sums have 0.30 states per eV and atom at the Fermi level.", "The resistivity times λ is 12.2 × 10⁻¹⁶ Ω m² in the ab plane and 14.3 along c, with a harmonic mean of 12.8."]}, "run_times": {"this_property": ["r²SCAN single point with band energies, 2 runs (6 atoms, 360 k-points): 18 s (bands at 75 k-points) and 27 s (bands at 196 k-points) on 4 vCPUs (AMD EPYC).", "r²SCAN single point with band energies (6 atoms, 360 k-points, bands at 320 k-points): 17 s on 16 vCPUs (AMD EPYC).", "BoltzTraP2, band interpolation and Boltzmann transport, 2 runs (6 atoms, 4 bands): 10 s (75 irreducible k-points) and 12 s (196 irreducible k-points) on 4 vCPUs (AMD EPYC).", "Together these used 9.0 vCPU-minutes."]}}